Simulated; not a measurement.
{"formula": "Mo2RuAl", "space_group": "Immm", "property": "Mössbauer parameters", "of": {"nucleus": "99Ru"}, "method": {"name": "r²SCAN", "program": "dft", "known_error": "In our tests its isomer shifts missed 11 measured ones by 0.06 mm/s on average, of a range of 1.9."}, "notes": ["The parameters are for atoms at rest. Velocities are for the γ ray of 89.4 keV. The coupling is eQVzz, for the excited level's tabulated quadrupole moment Q of +231 mb (Stone, IAEA, INDC(NDS)-0833, 2021).", "The isomer shift is against Ru metal, from the density at the nucleus by a straight line that is fitted to the measured shifts of 11 sites. Four of those are complex ions, which we calculated in salts of our own choice. We haven't compared this nucleus's calculated couplings with measured ones."], "structure": {"cell": {"a": 3.115, "b": 4.193, "c": 8.901}, "sites": [["Mo", "4i", 0, 0, 0.2462], ["Ru", "2b", 0, 0.5, 0.5], ["Al", "2d", 0.5, 0, 0.5]], "relaxed_in": "r²SCAN", "starting_structure": "a calculated one from the Alexandria database"}, "values": {"sites": {"Ru": {"isomer_shift_mm_per_s": -0.24, "quadrupole_coupling_mm_per_s": -0.51, "Vzz_1e21_V_per_m2": -6.62, "asymmetry": 0.77, "Vzz_axis": "along b"}}}, "ground_state": {"method": "r²SCAN", "program": "dft", "energy_above_hull_meV_per_atom": 65, "magnetic_order": "none"}, "notes_on_the_results": {"notes": ["By Löwdin's projections, Ru's d orbitals hold 7.39 electrons, and dxy + dx²−y² − (dxz + dyz)/2 − dz² is −0.28, with z along the axis of Vzz. These counts move charge from anions to cations, so they compare only between sites with like neighbours, and to about 0.03 electron. A positive imbalance makes Vzz more positive, but uneven p orbitals, which aren't counted, often outweigh it."]}, "run_times": {"this_property": ["r²SCAN single point with electric field gradients, 2 runs (4 atoms): 12 s (6,561 k-points) and 20 s (17,496 k-points) on 16 vCPUs (AMD EPYC).", "r²SCAN single point (4 atoms, 3,888 k-points): 23 s on 4 vCPUs (AMD EPYC).", "Together these used 10 vCPU-minutes."]}}